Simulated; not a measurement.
{"formula": "Rb3WF8", "space_group": "Cmc2_1", "property": "effective masses", "method": {"name": "r²SCAN+U without spin–orbit coupling or phonons, as the bare bands' conductivity masses, averaged over each edge's carriers at 300 K", "program": "The DFT code and BoltzTraP2 26.3.1"}, "notes": ["A carrier's mass is the harmonic mean over directions.", "The distance to the next band is the least at one k-point, among the states within 0.1 eV of the edge.", "A density-of-states mass is that of one band with both spins which would hold as many carriers.", "Spin–orbit coupling on its heavy atoms can change the masses markedly.", "The moments are held in their order, which a real crystal may have lost at 300 K. Another order, even of nearly the same energy, can halve or double a heavy mass.", "Values are capped at 50 mₑ. A heavier mass is only rough, and the interpolation's noise can make it far too light.", "These masses can depend strongly on the U, and with the same U two codes differed by a quarter in one of our tests. Real carriers in such a crystal may hop as small polarons, which are left out.", "Coordinates of k are in the reciprocal axes of the conventional cell.", "The remaining notes are on the crystal's structure and ground state.", "The gap in r²SCAN+U may be too narrow, but a U on Mo or W can also open a gap in a crystal that is really a metal.", "The magnetic orders were compared without spin–orbit coupling, which is strong on W, and can change which is lowest.", "r²SCAN+U can choose the wrong magnetic order, or give one to a crystal that really has none.", "A U can give moments to a compound with one d electron that really has none, as it does the metal SrVO₃, and VO₂, whose ions really pair.", "With a U, an order of the d orbitals can distort a crystal far more than it really does."], "caution": "Some of these results are doubtful; see the notes after them.", "structure": {"cell": {"a": 8.601, "b": 14.736, "c": 6.546}, "sites": [["Rb", "4a", 0, 0.1573, 0], ["Rb", "8b", 0.2321, 0.078, 0.4962], ["W", "4a", 0, 0.3359, 0.5035], ["F", "4a", 0, 0.0003, 0.7421], ["F", "4a", 0, 0.2063, 0.4271], ["F", "4a", 0, 0.3388, 0.2055], ["F", "4a", 0, 0.44, 0.6883], ["F", "8b", 0.1453, 0.2831, 0.699], ["F", "8b", 0.1944, 0.3951, 0.4219]], "relaxed_in": "r²SCAN+U (U = 3 eV on W)", "starting_structure": "a guess, made by putting other elements into another crystal's structure, and relaxing or resizing it with learned potentials"}, "values": {"electron_mass_mₑ": "over 50", "electron_masses_by_direction_mₑ": {"along a": "over 50", "along c": "over 50", "along b": "over 50"}, "electron_density_of_states_mass_mₑ": 20, "effective_density_of_conduction_states_at_300_K_per_cm3": 2.2e+21, "conduction_bottom_at": "zone-boundary point k = (0, 0, 0.5)", "distance_to_the_next_conduction_band_of_its_spin_eV": 0.0, "distance_to_the_conduction_bottom_of_the_other_spin_eV": 0.59, "hole_mass_mₑ": "over 50", "hole_masses_by_direction_mₑ": {"along b": 33, "along a": "over 50", "along c": "over 50"}, "hole_density_of_states_mass_mₑ": 13, "effective_density_of_valence_states_at_300_K_per_cm3": 1.2e+21, "valence_top_at": "zone-boundary point k = (0, 1, 0)", "distance_to_the_next_valence_band_of_its_spin_eV": 0.0, "distance_to_the_valence_top_of_the_other_spin_eV": 1.18}, "ground_state": {"method": "r²SCAN+U", "program": "dft", "energy_above_hull_meV_per_atom": 0, "magnetic_order": "ferromagnetic", "kind_of_order_is_decided_in_this_method": false}, "notes_on_the_results": {"notes": ["Electrons, whose edge lies at the zone-boundary point k = (0, 0, 0.5): 80 mₑ along a, 94 along c and 560 along b, with a harmonic mean of 120. Their density-of-states mass, that of one band with both spins which would hold as many carriers as all their valleys do, is 20.0 mₑ. Two bands of one spin meet at the edge, to within 5 meV. The other spin's edge lies about 0.59 eV higher.", "Holes, whose edge lies at the zone-boundary point k = (0, 1, 0): 33.1 mₑ along b, 84 along a and 97 along c, with a harmonic mean of 57. Their density-of-states mass, that of one band with both spins which would hold as many carriers as all their valleys do, is 13.4 mₑ. At the edge's own wavevector, the next band of its spin lies 0.02 eV lower. Among the states within 0.1 eV of the edge, that vertical distance falls to zero. The other spin's edge lies about 1.18 eV lower.", "The remaining notes are on the crystal's structure and ground state.", "The crystal's relaxation began in space group P6_3mc with 24 atoms in the primitive cell, and didn't keep that symmetry.", "The magnetic order is undecided, since the lowest states are too close to rank with confidence."], "on_the_method": {"known_error": "We have no test on magnets or on bands as narrow as its electrons' and holes', whose masses depend strongly on the functional and the U, and whose real carriers often hop as small polarons."}}, "run_times": {"this_property": ["r²SCAN+U single point with band energies, 5 runs (24 atoms, 90 k-points, spin-polarised): from 16 s (bands at 1 k-point) to 3.0 min (bands at 320 k-points) on 16 vCPUs (AMD EPYC), summing to 6.4 min.", "BoltzTraP2, band interpolation and Boltzmann transport (24 atoms, 4 bands, 30 irreducible k-points): 3 s on 4 vCPUs (AMD EPYC).", "Together these used 1.7 vCPU-hours."]}}